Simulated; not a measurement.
{"formula": "Ho5Ga3", "space_group": "P6_3/mcm", "property": "electron–phonon coupling and superconductivity", "method": {"name": "An attempt at harmonic phonons and their coupling to the electrons by linear response in r²SCAN, without spin–orbit coupling", "program": "our DFT code", "known_error": "In our tests, several metals that have been made had an imaginary phonon in PBEsol, and of the 48 that didn't, three had one in r²SCAN."}, "notes": ["The run wasn't on the structure given, but on the one to which it relaxes again in r²SCAN without moments.", "The remaining notes are on the crystal's structure and ground state.", "A real form can lie above another if it is made at high pressure or temperature. DFT can also misrank two forms, as r²SCAN puts rutile above anatase, and hcp Co above bcc.", "Ho is calculated as trivalent, with its 4f electrons held in the core, so their moment and levels are left out. Its PAW file is pslibrary's, regenerated with an added f projector that was set by agreement with VASP."], "caution": "The crystal's structure or ground state is in some doubt; see the notes after the results.", "values": {"electron_phonon_coupling_lambda": null, "superconducting_temperature_without_4f_moments_K": null}, "structure": {"cell": {"a": 8.529, "c": 6.503}, "sites": [["Ho", "4d", "1/3", "2/3", 0], ["Ho", "6g", 0.2539, 0, 0.25], ["Ga", "6g", 0.6064, 0, 0.25]], "relaxed_in": "r²SCAN", "starting_structure": "a calculated one from the Materials Project"}, "ground_state": {"method": "r²SCAN", "program": "our DFT code", "energy_above_hull_meV_per_atom": 33, "magnetic_order_without_4f_moments": "ferromagnetic", "kind_of_order_is_decided_in_this_method": false}, "notes_on_the_results": {"notes": ["No value is given. The ground state has moments, which a run in PBEsol didn't keep, and this calculation is of the crystal without them.", "In r²SCAN it has an imaginary harmonic phonon, of 5.5i meV at Γ. The crystal may distort, or be held by its atoms' own motion, or the functional may be wrong. Over the two modes of that frequency, Ga has 56% of the atoms' mean square displacement and Ho 44%. That displacement is 67% along c and 33% in the plane of a and b. Of the mean square motion between Ga and its nearest neighbours (Ho), 1% is along the bonds and the rest across them.", "The remaining notes are on the crystal's structure and ground state.", "Another structure of this formula, one from the Materials Project in space group P4/ncc, lies 23 meV per atom below the crystal.", "The magnetic order is undecided, since a rougher run with opposed spins, which are slight within the atomic spheres, ended near or below parallel spins and wasn't followed up. DFT often gives a metal weak moments, outside its 4f shells, that the real one lacks, so this one's may not be real. In the real crystal, ordered 4f spins can induce such weak moments, and set their order."]}, "run_times": {"this_property": ["Our DFT code, r²SCAN single point, 2 runs (16 atoms): 20 s (36 k-points) and 50 s (288 k-points) on 4 vCPUs (Intel Xeon).", "Our DFT code, r²SCAN relaxation (16 atoms, 150 k-points, 5 steps): 17 s on 16 vCPUs (Intel Xeon).", "Our DFT code, r²SCAN DFPT electron–phonon coupling with its ground state, Boltzmann resistivity and Eliashberg equations, stopped early after an imaginary phonon (16 atoms, 6×6×6 k-mesh, 2×2×2 q-mesh): 9.8 min on 60 vCPUs (Intel Xeon).", "Together these used 9.9 vCPU-hours."]}}